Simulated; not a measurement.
{"formula": "HgAl2Se4", "space_group": "I-4", "property": "point defect", "of": {"defect": "Se vacancy"}, "method": {"name": "r²SCAN supercell at one k-point, searched from several starting structures in PBEsol, corrected for its size, and set against HSE06's band edges", "program": "VASP 6.6.1, with our DFT code for the band edges and the permittivity, and pydefect 0.10.1 for the correction", "known_error": "Seven anion vacancies' levels were 0.6 eV from measured ones on average; formation energies were 0.5 eV off for Schottky and Frenkel pairs, nearly all in halides, and a like calculation of neutral oxygen vacancies was 0.8 eV off."}, "notes": ["Charges from +2 to −2 were calculated, in a supercell of 56 atoms whose images lie 11.6 Å apart. There, at one mean-value k-point, away from Γ, VASP relaxed 15 defect structures with PBEsol, and then, with r²SCAN, the best at each charge that the defect held. A relaxation stops, often at its first step in the second functional, once it is predicted to gain under 4 meV more in the first or 8 meV in the second, and that gain is counted. One that runs out of steps may have up to 50 meV left. The size correction (after Kumagai and Oba) uses a static permittivity of 10.0 to 11.5 by axis.", "The remaining notes are on the crystal's structure and ground state.", "The gap in r²SCAN is typically 20 to 30% too narrow, by our tests.", "With spin–orbit coupling a gap in r²SCAN is usually too narrow, so it needn't be nearer the real one than the gap without."], "caution": "Some of these results are doubtful; see the notes after them.", "structure": {"cell": {"a": 5.811, "c": 10.819}, "sites": [["Hg", "2a", 0, 0, 0], ["Al", "2b", 0, 0, 0.5], ["Al", "2c", 0, 0.5, 0.25], ["Se", "8g", 0.2279, 0.2307, 0.6377]], "relaxed_in": "r²SCAN", "starting_structure": "a measured one from the Crystallography Open Database"}, "values": {"host_band_gap_eV": 2.41, "stable_charges": [2, 0, -1], "transition_levels": [{"charges": "+2/0", "above_valence_band_eV": 1.05, "below_conduction_band_eV": 1.36}, {"charges": "0/-1", "above_valence_band_eV": 2.15, "below_conduction_band_eV": 0.26}], "formation_energy_with_fermi_level_at_valence_band_top_eV": {"+2": -0.41, "0": 1.69, "-1": 3.85, "-2": 6.77}, "formation_energy_with_fermi_level_in_mid_gap_eV": 1.69, "growth_for_these_energies": {"favours_the_defect": "most", "chemical_potentials_from_elements_at_0_K_eV": {"Se": -0.77}, "in_equilibrium_with": ["elemental Hg", "solid Al₂Se₃ from the Materials Project"]}, "opposite_growth": {"chemical_potentials_from_elements_at_0_K_eV": {"Se": 0.0}, "in_equilibrium_with": ["elemental Se"], "adds_to_formation_energy_eV": 0.77}, "unpaired_electrons": {"+2": 0, "0": 0, "-1": 1}, "capture_of_a_carrier": {"charge_before": -1, "captures": "hole", "zero_phonon_line_eV": 2.15, "relaxation_energy_eV": 0.46, "mean_phonon_energy_meV": 26, "huang_rhys_factor": 17.8, "classical_barrier_to_nonradiative_capture_eV": 1.53, "emission_peak_if_radiative_eV": 1.69, "emission_width_at_300_K_eV": 0.38}}, "ground_state": {"method": "r²SCAN", "program": "our DFT code", "energy_above_hull_meV_per_atom": 0, "magnetic_order": "none"}, "notes_on_the_results": {"notes": ["Aligned by the mean electrostatic potential, HSE06's valence-band top lies 0.31 eV below r²SCAN's, and its conduction-band bottom 0.17 eV above r²SCAN's, whose gap is 1.93 eV with the supercell's settings. These values leave out spin–orbit coupling, which narrows the ground state's gap by 0.12 eV. Unless it is said below, a deep level stays put while those edges move, so its depth changes by that edge's shift.", "The level (+2/0) takes more than one electron at once (negative U), and there the charge +1 lies 0.55 eV higher with its electron self-trapped (and its self-interaction taken out).", "At a charge of +2, its 2 nearest Al (at first 2.40 Å away) move about 0.75 Å outwards, and its nearest Hg (at first 2.68 Å away) moves about 0.6 Å outwards. At a charge of 0, one Hg atom nearby moves 1.6 Å towards the site, and then has 2 Al at 2.75 to 3.10 Å and 2 Se at 2.91 to 3.25 Å. At a charge of −1, with one unpaired electron and 64% of the atoms' spin on one Hg, two Al and one Se, one Hg atom nearby moves 1.9 Å towards the site, and then has 2 Al at 2.67 Å and 1 Se at 3.09 Å.", "At a charge of −2 it or the atoms near it can rearrange, but the best such structure that was found misses being stable by 0.51 eV where it comes nearest: one Hg atom nearby moves 1.0 Å towards the site, and then has 1 Al at 2.69 Å and 3 Se at 3.00 to 3.13 Å.", "At a charge of −1 the defect can capture a hole from the valence-band top, which frees 2.15 eV. The atoms then move, by 6.1 amu^½ Å in mass-weighted distance, and give 0.46 eV to phonons, so the emission peaks at 1.69 eV. Of that relaxation, 0.10 eV is the correction for the cell's size, mostly for the ions' polarisation beyond it. The motion and its forces are only those within the cell. By the forces that set off that motion, the phonons' mean energy is 26 meV, and so the Huang–Rhys factor is 18. That makes the band 0.26 eV wide at half its height in the cold, and 0.38 eV at 300 K. The two states' parabolas cross 1.5 eV up, which is the classical barrier to capture without light. Any error in HSE06's gap passes into these energies. Stiff modes rule the phonons' mean energy, so the Huang–Rhys factor is a lower bound. The hole is taken from its band's edge, though by this method it first traps itself in this crystal, by 0.24 eV, which would lower the zero-phonon line by as much. In our tests in GaN, this method's emission peaks were 0.15 to 0.9 eV too low.", "With the Fermi level at the valence-band top, the formation energy is 1.19 eV at a charge of +1. By these runs that charge is never stable.", "With the Fermi level less than 0.20 eV above the valence-band top its energy is below zero, so it would form until it had pushed the Fermi level back.", "Only the nearest neighbours are listed, so longer bonds may be left out. HSE06 often makes so wide a gap too narrow, by a few tenths of an eV or, in the widest, by over 2 eV, so levels may lie further from one edge or both than is given, and one just inside the true gap may be missed. The edges' error also passes into the formation energies of charged states, and of those with a shallow or localised carrier.", "The remaining notes are on the crystal's structure and ground state.", "Learned potentials relaxed some other structures of this formula and put them higher, and DFT didn't calculate them, so one may still be lower."]}, "run_times": {"this_property": ["Our DFT code, r²SCAN single point (7 atoms, 4×4×4 k-mesh): 8 s on 4 vCPUs (Intel Xeon).", "Our DFT code, HSE06 single point with band energies (7 atoms, 4×4×4 k-mesh, bands at 1 k-point): 36 s on 16 vCPUs (Intel Xeon).", "Our DFT code, r²SCAN single point with band energies (7 atoms, 5×5×5 k-mesh, bands at 4 k-points): 9 s on 4 vCPUs (Intel Xeon).", "Our DFT code, r²SCAN DFPT Γ-point phonons, permittivity and Born charges with their ground state (7 atoms, 75 k-points, 7×7×7 k-mesh for the density and further k-points of its own for the field's response): 49 s on 16 vCPUs (AMD EPYC).", "pydefect, finite-size charge corrections, 20 runs: 2 to 3 s each on 4 vCPUs, summing to 45 s.", "Its runs, timed or not, include those on the perfect crystal, and any on an element, but not those behind its hull of competing phases."]}}